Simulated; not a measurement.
{"material": "Tl(0001) on PbF₂(110) (fluorite structure)", "family": "metal films on oxides and halides", "design": {"metal": "Tl(0001)", "substrate": "PbF2(110)"}, "interface": "Tl(0001) on PbF₂(110) (fluorite structure)", "metal_structure": "hcp", "model": "A clean film on a clean face, at 0 K. It is strained to a common cell with at least six of its atoms to a layer, and never to a smaller one or a multiple of that, even where the two lattices match, so it usually meets the face at many different sites. The work of adhesion is the work to part them, or twice the metal's surface energy if that is less. The contact angle follows from it by the Young–Dupré equation.", "method": "r²SCAN+rVV10 with PAW, in the DFT code. The learned potential PET-MAD searched for the face's reconstruction and the film's placing, and DFT relaxed the lowest that it found, with the ceramic's lower half held and the film's outer layers rigid. There is no dipole correction. Each material's crystal, the ceramic's surface energy and the metal's were calculated once beforehand, and aren't among this design's timed runs. The crystals are from the DFT code, and a surface energy whose method isn't given above is from the DFT code.", "check_against_measurements": {"summary": "The work of adhesion was compared with published wetting, mostly read at second hand (Harding 1970, Ogino 1973, Li 1992, Gladkikh 2015, and others). Nearly all is of liquid drops, whose works were divided by 0.78, the median ratio of the liquids' measured tensions to the calculated surface energies. On 46 pairs, changes were 0.73 J/m² off, against 0.84 for predicting none, but changes of substrate alone were no better than predicting none, and Fe, Co and Ni on silica came out about 1 J/m² too low. So the least change is supported only for a change of metal. A single contact angle, fitted to all pairs, does better, at 0.60. Pairs that reacted in the laboratory were left out, though some are allowed here, such as Ti on MgO. The angle was not scored, and the height and the barrier are unchecked. Three pairs that were found later, on Y₂O₃ and BaTiO₃, were missed by 0.4 to 0.6 J/m², and leave those figures nearly as they are. Only 16 of the listed crystals were compared, so the rest are unchecked, as are films of Sb, Bi and compounds.", "properties": {"work of adhesion": {"bar": "missed, with an error in a change of 0.73 J/m² where at most 0.45 was allowed, and 73% of signs right where 80% were needed", "least_change_taken_as_resolved": "0.8 J/m²"}}, "failed": {"a work of adhesion's change between two substrates": "an error in a change of 0.68 J/m², against a bar of 0.45 and 0.60 for predicting no change"}}, "warnings": ["There is no spin–orbit coupling, which weakens the bonds of metallic bismuth, and lowers the conduction edge of a compound of lead or bismuth."], "work_of_adhesion_J_per_m2": 0.36, "work_to_part_J_per_m2": 0.36, "work_to_part_before_sides_relax_J_per_m2": 0.41, "work_to_part_by_PET_MAD_J_per_m2": 0.22, "given_back_as_sides_relax_J_per_m2": {"film": 0.03, "ceramic": 0.02}, "contact_angle_degrees": 103, "metal_surface_energy_J_per_m2": 0.47, "ceramic_surface_energy_mean_of_both_faces_J_per_m2": null, "first_layer_above_highest_ceramic_atom_angstrom": 2.96, "first_layer_to_nearest_ceramic_atom": {"Tl–F": {"least_angstrom": 2.85, "mean_angstrom": 3.33, "film_atoms": 12, "film_atoms_near_the_least": 3, "near_means_within_angstrom": 0.35}, "Tl–Pb": {"least_angstrom": 3.38, "mean_angstrom": 3.68, "film_atoms": 12, "film_atoms_near_the_least": 7, "near_means_within_angstrom": 0.35}}, "in_the_top_angstrom_of_a_cell_of_the_bare_face": "1 Pb and 2 F", "area_angstrom2": 122.7, "film_principal_strains": [-0.0051, -0.0252], "angle_as_laid_between_film_shortest_in_plane_bond_and_face_shortest_repeat_degrees": 25.2, "k_mesh": [3, 2, 1], "electron_barrier_with_HSE06_edges_eV": 1.95, "ceramic_HSE06_gap_on_its_mesh_eV": 5.74, "barrier_range_over_the_middle_atoms_eV": 0.37, "barrier_definition": "The bulk's HSE06 conduction edge, lined up on the electrostatic potential at the slab's middle atoms, less the slab's r²SCAN+rVV10 Fermi level. The range is the span of those atoms' line-ups. That span is between single sites of a thin, relaxed slab, and isn't the mean's error. In 173 test designs the innermost atoms alone moved the mean by at most about 0.25 eV.", "crystals": ["PbF₂ is indexed in Fm-3m, with a = 5.891 Å, as DFT relaxed it. It started from the Crystallography Open Database's entry 9014557, which PET-MAD relaxed first."], "structure_relaxed_by_PET_MAD": {"cell_angstrom": [[-8.331, 5.891, 0.0], [-4.165, -11.781, 0.0], [0.0, 0.0, 28.743]], "elements": ["F", "F", "F", "F", "F", "Pb", "Pb", "Pb", "Pb", "Pb", "F", "F", "F", "F", "F", "F", "F", "F", "F", "F", "Pb", "Pb", "Pb", "Pb", "Pb", "F", "F", "F", "F", "F", "F", "F", "F", "F", "F", "Pb", "Pb", "Pb", "Pb", "Pb", "F", "F", "F", "F", "F", "F", "F", "F", "F", "F", "Pb", "Pb", "Pb", "Pb", "Pb", "F", "F", "F", "F", "F", "Tl", "Tl", "Tl", "Tl", "Tl", "Tl", "Tl", "Tl", "Tl", "Tl", "Tl", "Tl", "Tl", "Tl", "Tl", "Tl", "Tl", "Tl", "Tl", "Tl", "Tl", "Tl", "Tl", "Tl", "Tl", "Tl", "Tl", "Tl", "Tl", "Tl", "Tl", "Tl", "Tl", "Tl", "Tl", "Tl", "Tl", "Tl", "Tl", "Tl", "Tl", "Tl", "Tl", "Tl", "Tl", "Tl", "Tl", "Tl"], "positions_angstrom": [[-6.249, -4.524, 5.55], [-6.249, 1.367, 5.55], [-2.083, -4.524, 5.55], [-2.083, 1.367, 5.55], [-10.414, -4.524, 5.55], [-8.324, -5.891, 5.5], [-8.324, -0.001, 5.5], [-4.159, -5.891, 5.5], [-4.159, -0.001, 5.5], [-12.49, -5.891, 5.5], [-6.249, -1.369, 5.549], [-10.414, -7.26, 5.549], [-2.084, -1.369, 5.549], [-6.249, -7.26, 5.549], [-10.414, -1.369, 5.549], [-8.331, -1.473, 7.384], [-8.331, 4.418, 7.384], [-4.165, -1.473, 7.384], [-8.331, -7.363, 7.384], [-4.165, -7.363, 7.384], [-6.248, -2.945, 7.384], [-6.248, 2.945, 7.384], [-2.083, -2.945, 7.384], [-6.248, -8.836, 7.384], [-10.413, -2.945, 7.384], [-8.331, -4.418, 7.384], [-8.331, 1.473, 7.384], [-4.165, -4.418, 7.384], [-4.165, 1.473, 7.384], [-4.165, -10.309, 7.384], [-6.236, -4.399, 9.75], [-6.235, 1.489, 9.726], [-2.095, -4.406, 9.717], [-2.064, 1.492, 9.746], [-10.442, -4.398, 9.724], [-8.335, -5.886, 9.736], [-8.33, 0.003, 9.739], [-4.171, -5.901, 9.73], [-4.166, -0.011, 9.737], [-0.001, -0.002, 9.726], [-6.261, -1.498, 9.749], [-6.268, 4.392, 9.751], [-2.057, -1.499, 9.72], [-6.257, -7.384, 9.719], [-10.4, -1.492, 9.72], [-8.347, -1.488, 11.68], [-8.359, 4.435, 11.71], [-4.164, -1.554, 11.609], [-8.316, -7.427, 11.6], [-4.17, -7.453, 11.589], [-6.255, -2.948, 11.605], [-6.214, 2.921, 11.594], [-2.073, -2.955, 11.57], [-6.271, -8.822, 11.59], [-10.423, -2.944, 11.576], [-8.342, -4.353, 11.611], [-8.329, 1.555, 11.597], [-4.156, -4.431, 11.69], [-4.178, 1.524, 11.609], [-4.151, -10.344, 11.719], [-8.993, -0.977, 14.482], [-11.979, 0.854, 14.395], [-12.238, -2.479, 14.933], [-12.551, -5.936, 14.039], [-8.744, 2.362, 14.911], [-14.639, 2.887, 15.11], [-15.06, -0.547, 14.751], [-15.355, -4.045, 14.944], [-11.559, 4.341, 14.747], [-9.412, -4.445, 14.769], [-18.126, -1.958, 14.994], [-14.247, 6.326, 14.776], [-7.947, 0.488, 17.673], [-10.787, 2.438, 17.638], [-11.042, -0.94, 17.639], [-11.487, -4.452, 17.621], [-11.82, -7.806, 17.691], [-13.486, 4.489, 17.746], [-13.822, 0.96, 17.687], [-14.237, -2.413, 17.727], [-14.535, -5.903, 17.64], [-16.704, 2.99, 17.703], [-16.966, -0.401, 17.726], [-17.36, -3.881, 17.729], [-9.084, -1.012, 20.484], [-11.861, 0.951, 20.484], [-12.208, -2.485, 20.484], [-12.556, -5.921, 20.484], [-8.737, 2.424, 20.484], [-14.638, 2.915, 20.484], [-14.985, -0.521, 20.484], [-15.332, -3.958, 20.484], [-11.514, 4.388, 20.484], [-9.432, -4.449, 20.484], [-18.109, -1.994, 20.484], [-14.291, 6.351, 20.484], [-7.927, 0.624, 23.243], [-10.704, 2.588, 23.243], [-11.051, -0.849, 23.243], [-11.398, -4.285, 23.243], [-11.746, -7.721, 23.243], [-13.481, 4.551, 23.243], [-13.828, 1.115, 23.243], [-14.175, -2.321, 23.243], [-14.522, -5.758, 23.243], [-16.605, 3.078, 23.243], [-16.952, -0.358, 23.243], [-17.299, -3.794, 23.243]]}, "structure_relaxed_by_DFT": {"cell_angstrom": [[-8.331, 5.891, 0.0], [-4.165, -11.781, 0.0], [0.0, 0.0, 28.743]], "elements": ["F", "F", "F", "F", "F", "Pb", "Pb", "Pb", "Pb", "Pb", "F", "F", "F", "F", "F", "F", "F", "F", "F", "F", "Pb", "Pb", "Pb", "Pb", "Pb", "F", "F", "F", "F", "F", "F", "F", "F", "F", "F", "Pb", "Pb", "Pb", "Pb", "Pb", "F", "F", "F", "F", "F", "F", "F", "F", "F", "F", "Pb", "Pb", "Pb", "Pb", "Pb", "F", "F", "F", "F", "F", "Tl", "Tl", "Tl", "Tl", "Tl", "Tl", "Tl", "Tl", "Tl", "Tl", "Tl", "Tl", "Tl", "Tl", "Tl", "Tl", "Tl", "Tl", "Tl", "Tl", "Tl", "Tl", "Tl", "Tl", "Tl", "Tl", "Tl", "Tl", "Tl", "Tl", "Tl", "Tl", "Tl", "Tl", "Tl", "Tl", "Tl", "Tl", "Tl", "Tl", "Tl", "Tl", "Tl", "Tl", "Tl", "Tl", "Tl", "Tl"], "positions_angstrom": [[-6.249, -4.524, 5.55], [-6.249, 1.367, 5.55], [-2.083, -4.524, 5.55], [-2.083, 1.367, 5.55], [-10.414, -4.524, 5.55], [-8.324, -5.891, 5.5], [-8.324, -0.001, 5.5], [-4.159, -5.891, 5.5], [-4.159, -0.001, 5.5], [-12.49, -5.891, 5.5], [-6.249, -1.369, 5.549], [-10.414, -7.26, 5.549], [-2.084, -1.369, 5.549], [-6.249, -7.26, 5.549], [-10.414, -1.369, 5.549], [-8.331, -1.473, 7.384], [-8.331, 4.418, 7.384], [-4.165, -1.473, 7.384], [-8.331, -7.363, 7.384], [-4.165, -7.363, 7.384], [-6.248, -2.945, 7.384], [-6.248, 2.945, 7.384], [-2.083, -2.945, 7.384], [-6.248, -8.836, 7.384], [-10.413, -2.945, 7.384], [-8.331, -4.418, 7.384], [-8.331, 1.473, 7.384], [-4.165, -4.418, 7.384], [-4.165, 1.473, 7.384], [-4.165, -10.309, 7.384], [-6.245, -4.401, 9.668], [-6.238, 1.485, 9.665], [-2.095, -4.4, 9.663], [-2.067, 1.5, 9.682], [-10.432, -4.393, 9.67], [-8.333, -5.89, 9.701], [-8.33, 0.004, 9.688], [-4.169, -5.897, 9.689], [-4.164, -0.001, 9.699], [0.001, 0.0, 9.686], [-6.252, -1.487, 9.666], [-6.262, 4.39, 9.683], [-2.064, -1.5, 9.67], [-6.256, -7.379, 9.668], [-10.408, -1.491, 9.664], [-8.329, -1.504, 11.558], [-8.344, 4.411, 11.59], [-4.168, -1.535, 11.533], [-8.323, -7.421, 11.539], [-4.162, -7.436, 11.525], [-6.254, -2.944, 11.542], [-6.234, 2.932, 11.552], [-2.076, -2.95, 11.538], [-6.26, -8.827, 11.553], [-10.421, -2.943, 11.541], [-8.329, -4.358, 11.535], [-8.332, 1.546, 11.518], [-4.169, -4.398, 11.572], [-4.173, 1.531, 11.536], [-4.154, -10.309, 11.594], [-9.053, -0.967, 14.4], [-11.957, 0.883, 14.335], [-12.277, -2.485, 14.673], [-12.574, -5.929, 14.05], [-8.72, 2.402, 14.683], [-14.69, 2.907, 14.916], [-15.054, -0.517, 14.424], [-15.419, -4.044, 14.739], [-11.583, 4.366, 14.6], [-9.422, -4.472, 14.598], [-18.104, -1.937, 14.785], [-14.284, 6.301, 14.419], [-7.915, 0.529, 17.312], [-10.736, 2.489, 17.327], [-11.037, -0.893, 17.309], [-11.438, -4.393, 17.29], [-11.777, -7.756, 17.369], [-13.46, 4.53, 17.408], [-13.804, 0.996, 17.348], [-14.204, -2.374, 17.371], [-14.478, -5.842, 17.319], [-16.685, 3.029, 17.408], [-16.918, -0.388, 17.386], [-17.348, -3.882, 17.385], [-9.092, -1.028, 20.031], [-11.869, 0.936, 20.031], [-12.216, -2.5, 20.031], [-12.564, -5.936, 20.031], [-8.745, 2.409, 20.031], [-14.646, 2.9, 20.031], [-14.993, -0.537, 20.031], [-15.34, -3.973, 20.031], [-11.522, 4.372, 20.031], [-9.44, -4.464, 20.031], [-18.117, -2.009, 20.031], [-14.299, 6.336, 20.031], [-7.935, 0.609, 22.789], [-10.712, 2.572, 22.789], [-11.059, -0.864, 22.789], [-11.407, -4.3, 22.789], [-11.754, -7.736, 22.789], [-13.489, 4.536, 22.789], [-13.836, 1.1, 22.789], [-14.184, -2.337, 22.789], [-14.531, -5.773, 22.789], [-16.613, 3.063, 22.789], [-16.96, -0.373, 22.789], [-17.308, -3.809, 22.789]]}, "notes_on_the_results": {"why_null": "Values of ceramic_surface_energy_mean_of_both_faces_J_per_m2 that aren't known to be sound are left out."}, "run_times": ["search of a film's placings with PET-MAD (108 atoms): 65 s on 16 vCPUs (AMD EPYC).", "r²SCAN+rVV10 relaxation of a slab, 5 runs (48 to 108 atoms): 63 to 261 s each on 16 vCPUs (AMD EPYC).", "r²SCAN+rVV10 relaxation of a joined cell (108 atoms): 377 s on 16 vCPUs (AMD EPYC).", "r²SCAN+rVV10 relaxation of a bare slab, 2 runs (60 atoms): 77 to 177 s each on 16 vCPUs (Intel Xeon).", "r²SCAN+rVV10 relaxation of a bare film in the DFT code, 2 runs (48 atoms): 91 to 266 s each on 16 vCPUs (AMD EPYC, Intel Xeon).", "r²SCAN+rVV10 single point of a crystal (3 atoms): 6 s on 16 vCPUs (Intel Xeon).", "HSE06 single point of a crystal (3 atoms): 10 s on 16 vCPUs (Intel Xeon).", "r²SCAN+rVV10 single point of a joined cell (108 atoms): 123 s on 16 vCPUs (Intel Xeon)."]}